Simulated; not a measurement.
{"formula": "Li4PbPtO6", "space_group": "C2", "property": "refractive index and optical absorption", "method": {"name": "r²SCAN by independent particles, moved to HSE06's gap, without excitons, local fields, phonons or spin–orbit coupling", "program": "dft", "known_error": "In our tests on 54 crystals with direct gaps over 1.2 eV, it missed the refractive index measured below the gap by 3% on average, while Abbe numbers were about a quarter too high, and absorption near the edge was often only half the measured."}, "notes": ["If p, d or f levels of Pb and Pt form a band edge, spin–orbit coupling mixes them, which can brighten a weak or forbidden transition, though not one that parity forbids, and can shrink the spread between polarisations.", "If this gap lies between the filled and the empty d levels of Pt, excitations within that shell can absorb light far below it.", "The onsets share the error of HSE06's gap. We have no test on such crystals, and in our tests on nine compounds of Pd, Pt or Ir without moments, none an oxide, fluoride or chloride, HSE06 missed the measured gap by 0.3 eV on average, either way.", "The remaining notes are on the crystal's structure and ground state.", "In our tests on compounds of Rh, Ir, Pd, Pt or Au with oxygen or a halogen, the gap in r²SCAN was typically 30 to 50% narrower than HSE06's, which may itself be too wide."], "caution": "Some of these results are doubtful; see the notes after them.", "values": {"refractive_index_at_long_wavelengths": 2.18, "electronic_permittivity": 4.74, "refractive_index_at_589_nm": 2.27, "refractive_index_at_589_nm_by_polarisation": {"perpendicular to the ab plane": 2.14, "along a": 2.32, "along b": 2.34}, "birefringence_at_long_wavelengths": 0.164, "birefringence_at_589_nm": 0.204, "abbe_number": 16, "onset_of_direct_absorption_at_1_per_μm_eV": 3.58, "onset_above_band_gap_eV": 0.47, "onset_of_direct_absorption_at_10_per_μm_eV": 3.83, "direct_absorption_at_589_nm_per_μm": 0, "efficiency_of_an_ideal_solar_cell_0.5_μm_thick_by_direct_absorption_percent": 0.9}, "structure": {"cell": {"a": 5.323, "b": 9.426, "c": 5.14, "beta": 108.24}, "sites": [["Li", "2a", 0, 0, 0], ["Li", "2a", 0, 0.289, 0], ["Li", "2a", 0, 0.6154, 0], ["Li", "2b", 0, 0.4694, 0.5], ["Pb", "2b", 0, 0.8047, 0.5], ["Pt", "2b", 0, 0.1353, 0.5], ["O", "4c", 0.2256, 0.288, 0.7362], ["O", "4c", 0.2398, 0.1371, 0.2631], ["O", "4c", 0.2269, 0.9815, 0.7393]], "relaxed_in": "r²SCAN", "starting_structure": "a calculated one from the Open Quantum Materials Database"}, "ground_state": {"method": "r²SCAN", "program": "dft", "energy_above_hull_meV_per_atom": 0, "magnetic_order": "none"}, "notes_on_the_results": {"notes": ["Every transition is moved up by 1.10 eV, which makes the least direct gap 3.48 eV, as in HSE06. The band gap in HSE06 is 3.12 eV, and without phonons nothing is absorbed between the two.", "The transition across r²SCAN's least direct gap, at Γ, is weak: its Kane energy 2|p|²/m is 0.08 eV, as a mean over polarisations. The first transition at that point whose mean Kane energy is 1 eV or more lies 1.15 eV higher.", "Some polarisation reaches 1 per μm at 3.54 eV, and at 3.72 eV all of them do, a spread of 0.17 eV. The first polarisation lies at 4° from a and the last nearly perpendicular to the ab plane, 78° apart.", "Up to 10 eV, the mean ε₂, smoothed by 0.1 eV, has peaks of 4.4 at 4.1 eV, 8.0 at 6.4 eV and 3.3 at 9.6 eV.", "Sunlight (AM1.5G) offers 1.3 mA/cm² above the band gap of 3.12 eV, of which a film 500 nm thick on a mirror, with no reflection at its front, absorbs 0.3 by direct transitions. With only the radiative loss of a perfect absorber with that gap, a film's efficiency would be 0.9%. With so indirect a gap a real film also absorbs with a phonon's help, as silicon does, and could be far more efficient.", "Spin–orbit coupling, which is left out, narrows the least direct gap by 0.14 eV, and may move the onsets by as much."]}, "run_times": {"this_property": ["HSE06 single point with band energies (12 atoms, 80 k-points, bands at 6 k-points): 21 s on 16 vCPUs (Intel Xeon).", "r²SCAN single point with independent-particle optics (12 atoms, 135 k-points, 76 bands, k·p interpolation between the k-points): 64 s on 4 vCPUs (Intel Xeon).", "r²SCAN single point with independent-particle optics (12 atoms, 135 k-points, 1 k-point for the optics, 22 empty bands): 33 s on 4 vCPUs (Intel Xeon).", "Together these used 12 vCPU-minutes."]}}